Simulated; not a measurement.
{"series": "Ions by the loss of Cl from SiH₄₋ₙClₙ, in the gas", "what_changes": "the number of H ligands that Cl replaces, n", "about": "These values are gathered from the members' own records, and the series may have further members that aren't given here. A pair of members is compared in the methods that have both. The methods disagree on it if two put it in opposite orders, each by more than any stated margin, and it's otherwise too close to tell if one is within that margin. Signs are counted likewise. A percentage is null where the mean size is within the margin. Agreement between methods doesn't show that they're right.", "quantities": [{"quantity": "the threshold at 0 K of dissociative attachment, with the electron on what is lost, in eV", "methods_and_checks": ["A threshold is the least energy that an electron has to bring for the parts at rest, with no barrier or resonance calculated, and a negative one means that the step gives out energy. Single points in PySCF, in a triple-zeta basis with diffuse functions (quadruple zeta for CCSD(T)), on ωB97X-D3(BJ) structures, with a shared spin–orbit shift and, unless the value is vertical, zero-point energy. A member may never have been made. Each ion has the lowest form that any start reached. Other isomers weren't searched for, and may lie lower. Thresholds of attachment aren't checked against measurements."], "members": [{"member": "e⁻ + SiH3Cl → SiH3 + Cl⁻", "ωB97M-V": 1.11, "PBE0-D3(BJ)": 1.02, "r²SCAN-D4": 0.95, "B2GP-PLYP-D3(BJ)": 1.07, "CCSD(T)": 1.08}, {"member": "e⁻ + SiH2Cl2 → SiH2Cl + Cl⁻", "ωB97M-V": 1.19, "PBE0-D3(BJ)": 1.1, "r²SCAN-D4": 1.04, "B2GP-PLYP-D3(BJ)": 1.14, "CCSD(T)": 1.19}, {"member": "e⁻ + SiHCl3 → SiHCl2 + Cl⁻", "ωB97M-V": 1.2, "PBE0-D3(BJ)": 1.09, "r²SCAN-D4": 1.03, "B2GP-PLYP-D3(BJ)": 1.14, "CCSD(T)": 1.21}, {"member": "e⁻ + SiCl4 → SiCl3 + Cl⁻", "ωB97M-V": 1.15, "PBE0-D3(BJ)": 1.03, "r²SCAN-D4": 0.96, "B2GP-PLYP-D3(BJ)": 1.08, "CCSD(T)": 1.16}], "agreement": {"margin": 0.05, "all methods": {"on_each_member's_sign": {"agree": 4, "disagree": 0}, "on_each_pair's_order": {"agree": 2, "disagree": 0, "too_close_to_tell": 4}}, "PBE0-D3(BJ) against ωB97M-V": {"on_each_member's_sign": {"agree": 4, "disagree": 0}, "on_each_pair's_order": {"agree": 2, "disagree": 0, "too_close_to_tell": 4}, "mean_difference": -0.102, "mean_absolute_difference_as_percent_of_the_mean_size": 8.8, "mean_absolute_difference_in_changes_between_members_as_percent_of_their_mean_size": 35.5}, "r²SCAN-D4 against ωB97M-V": {"on_each_member's_sign": {"agree": 4, "disagree": 0}, "on_each_pair's_order": {"agree": 2, "disagree": 0, "too_close_to_tell": 4}, "mean_difference": -0.167, "mean_absolute_difference_as_percent_of_the_mean_size": 14.4, "mean_absolute_difference_in_changes_between_members_as_percent_of_their_mean_size": 41.9}, "B2GP-PLYP-D3(BJ) against ωB97M-V": {"on_each_member's_sign": {"agree": 4, "disagree": 0}, "on_each_pair's_order": {"agree": 2, "disagree": 0, "too_close_to_tell": 4}, "mean_difference": -0.055, "mean_absolute_difference_as_percent_of_the_mean_size": 4.7, "mean_absolute_difference_in_changes_between_members_as_percent_of_their_mean_size": 32.3}, "CCSD(T) against ωB97M-V": {"on_each_member's_sign": {"agree": 4, "disagree": 0}, "on_each_pair's_order": {"agree": 2, "disagree": 0, "too_close_to_tell": 4}, "mean_difference": -0.0025, "mean_absolute_difference_as_percent_of_the_mean_size": 1.1, "mean_absolute_difference_in_changes_between_members_as_percent_of_their_mean_size": 41.9}}}, {"quantity": "the threshold at 0 K of dissociative ionisation, in eV", "methods_and_checks": ["A threshold is the least energy that an electron has to bring for the parts at rest, with no barrier or resonance calculated, and a negative one means that the step gives out energy. Single points in PySCF, in a triple-zeta basis with diffuse functions (quadruple zeta for CCSD(T)), on ωB97X-D3(BJ) structures, with a shared spin–orbit shift and, unless the value is vertical, zero-point energy. A member may never have been made. Each ion has the lowest form that any start reached. Other isomers weren't searched for, and may lie lower. The check that follows covers only the members that are marked as within it. On 16 measured thresholds of dissociative ionisation (of halomethanes, three hydrides and three carbonyls), ωB97M-V is off by a mean of 0.25 eV (2.1%), which passes the limit of 3% that was set beforehand, as do its trends."], "members": [{"member": "e⁻ + SiH3Cl → SiH3⁺ + Cl + 2 e⁻", "ωB97M-V": 12.67, "PBE0-D3(BJ)": 12.76, "r²SCAN-D4": 12.86, "B2GP-PLYP-D3(BJ)": 12.59, "CCSD(T)": 12.7}, {"member": "e⁻ + SiH2Cl2 → SiH2Cl⁺ + Cl + 2 e⁻", "ωB97M-V": 12.53, "PBE0-D3(BJ)": 12.59, "r²SCAN-D4": 12.65, "B2GP-PLYP-D3(BJ)": 12.47, "CCSD(T)": 12.56}, {"member": "e⁻ + SiHCl3 → SiHCl2⁺ + Cl + 2 e⁻", "ωB97M-V": 12.47, "PBE0-D3(BJ)": 12.51, "r²SCAN-D4": 12.53, "B2GP-PLYP-D3(BJ)": 12.41, "CCSD(T)": 12.5}, {"member": "e⁻ + SiCl4 → SiCl3⁺ + Cl + 2 e⁻", "ωB97M-V": 12.49, "PBE0-D3(BJ)": 12.5, "r²SCAN-D4": 12.51, "B2GP-PLYP-D3(BJ)": 12.43, "CCSD(T)": 12.52}], "agreement": {"margin": 0.05, "all methods": {"on_each_member's_sign": {"agree": 4, "disagree": 0}, "on_each_pair's_order": {"agree": 4, "disagree": 0, "too_close_to_tell": 2}}, "PBE0-D3(BJ) against ωB97M-V": {"on_each_member's_sign": {"agree": 4, "disagree": 0}, "on_each_pair's_order": {"agree": 4, "disagree": 0, "too_close_to_tell": 2}, "mean_difference": 0.05, "mean_absolute_difference_as_percent_of_the_mean_size": 0.4, "mean_absolute_difference_in_changes_between_members_as_percent_of_their_mean_size": 40.6}, "r²SCAN-D4 against ωB97M-V": {"on_each_member's_sign": {"agree": 4, "disagree": 0}, "on_each_pair's_order": {"agree": 4, "disagree": 0, "too_close_to_tell": 2}, "mean_difference": 0.0975, "mean_absolute_difference_as_percent_of_the_mean_size": 0.8, "mean_absolute_difference_in_changes_between_members_as_percent_of_their_mean_size": 89.1}, "B2GP-PLYP-D3(BJ) against ωB97M-V": {"on_each_member's_sign": {"agree": 4, "disagree": 0}, "on_each_pair's_order": {"agree": 4, "disagree": 0, "too_close_to_tell": 2}, "mean_difference": -0.065, "mean_absolute_difference_as_percent_of_the_mean_size": 0.5, "mean_absolute_difference_in_changes_between_members_as_percent_of_their_mean_size": 9.4}, "CCSD(T) against ωB97M-V": {"on_each_member's_sign": {"agree": 4, "disagree": 0}, "on_each_pair's_order": {"agree": 4, "disagree": 0, "too_close_to_tell": 2}, "mean_difference": 0.03, "mean_absolute_difference_as_percent_of_the_mean_size": 0.2, "mean_absolute_difference_in_changes_between_members_as_percent_of_their_mean_size": 0.0}}}, {"quantity": "the threshold at 0 K of dissociative attachment, with the electron on what remains, in eV", "methods_and_checks": ["A threshold is the least energy that an electron has to bring for the parts at rest, with no barrier or resonance calculated, and a negative one means that the step gives out energy. Single points in PySCF, in a triple-zeta basis with diffuse functions (quadruple zeta for CCSD(T)), on ωB97X-D3(BJ) structures, with a shared spin–orbit shift and, unless the value is vertical, zero-point energy. A member may never have been made. Each ion has the lowest form that any start reached. Other isomers weren't searched for, and may lie lower. Thresholds of attachment aren't checked against measurements."], "members": [{"member": "e⁻ + SiH3Cl → SiH3⁻ + Cl", "ωB97M-V": 3.25, "PBE0-D3(BJ)": 3.23, "r²SCAN-D4": 3.25, "B2GP-PLYP-D3(BJ)": 3.33, "CCSD(T)": 3.23}, {"member": "e⁻ + SiH2Cl2 → SiH2Cl⁻ + Cl", "ωB97M-V": 2.85, "PBE0-D3(BJ)": 2.86, "r²SCAN-D4": 2.92, "B2GP-PLYP-D3(BJ)": 2.91, "CCSD(T)": 2.86}, {"member": "e⁻ + SiHCl3 → SiHCl2⁻ + Cl", "ωB97M-V": 2.36, "PBE0-D3(BJ)": 2.39, "r²SCAN-D4": 2.47, "B2GP-PLYP-D3(BJ)": 2.4, "CCSD(T)": 2.39}, {"member": "e⁻ + SiCl4 → SiCl3⁻ + Cl", "ωB97M-V": 1.71, "PBE0-D3(BJ)": 1.76, "r²SCAN-D4": 1.84, "B2GP-PLYP-D3(BJ)": 1.75, "CCSD(T)": 1.77}], "agreement": {"margin": 0.05, "all methods": {"on_each_member's_sign": {"agree": 4, "disagree": 0}, "on_each_pair's_order": {"agree": 6, "disagree": 0}}, "PBE0-D3(BJ) against ωB97M-V": {"on_each_member's_sign": {"agree": 4, "disagree": 0}, "on_each_pair's_order": {"agree": 6, "disagree": 0}, "mean_difference": 0.0175, "mean_absolute_difference_as_percent_of_the_mean_size": 1.1, "mean_absolute_difference_in_changes_between_members_as_percent_of_their_mean_size": 4.5}, "r²SCAN-D4 against ωB97M-V": {"on_each_member's_sign": {"agree": 4, "disagree": 0}, "on_each_pair's_order": {"agree": 6, "disagree": 0}, "mean_difference": 0.0775, "mean_absolute_difference_as_percent_of_the_mean_size": 3.0, "mean_absolute_difference_in_changes_between_members_as_percent_of_their_mean_size": 8.4}, "B2GP-PLYP-D3(BJ) against ωB97M-V": {"on_each_member's_sign": {"agree": 4, "disagree": 0}, "on_each_pair's_order": {"agree": 6, "disagree": 0}, "mean_difference": 0.055, "mean_absolute_difference_as_percent_of_the_mean_size": 2.2, "mean_absolute_difference_in_changes_between_members_as_percent_of_their_mean_size": 2.7}, "CCSD(T) against ωB97M-V": {"on_each_member's_sign": {"agree": 4, "disagree": 0}, "on_each_pair's_order": {"agree": 6, "disagree": 0}, "mean_difference": 0.02, "mean_absolute_difference_as_percent_of_the_mean_size": 1.2, "mean_absolute_difference_in_changes_between_members_as_percent_of_their_mean_size": 5.1}}}]}